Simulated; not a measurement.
{"material": "amorphous Si₂Y₂O₇ on monolayer WSe₂", "family": "amorphous insulators on monolayer channels", "design": {"channel": "WSe2", "host": "Y", "guest": "Si", "share": 0.5, "nitrogen": 0}, "what": "one cell of amorphous Si₂Y₂O₇", "formula": "Y20O70Si20", "method": "Quenched from the melt with the learned potential PET-MAD, which also gave the vibrations, and relaxed with its cell in r²SCAN (our DFT code). The gap with vibrations is from one snapshot, so its difference from the gap at rest is noisy. A gap is at Γ. It passes over one filled level for every 20 anions, and up to as many empty ones that are spread over fewer than ten atoms. The optical permittivity is from r²SCAN in VASP.", "check_against_measurements": {"summary": "This method failed its check, against 20 barriers for holes by photoemission on MoS₂ and WS₂ of one or more layers. A change of insulator was 1.31 eV off (root mean square), where 0.5 was allowed and predicting no change gives 1.28. The values were 1.0 eV off, and the worst, one each of TiO₂ and ZnO, 2.5 eV. Three changes of channel on silica were 0.95 eV off, against 0.57. Six conduction edges by internal photoemission were from 0.4 eV too low to 1.4 eV too high. These figures are from before hydrogen was tethered to the anions in the melt. The channel's gap, which the barrier for electrons subtracts, is unchecked, as are the density, the permittivity and the bonds.", "properties": {}}, "caveats": ["By our own rule, a cell is partly crystallised if its cations' strongest Bragg peak is over half a perfect crystal's. Glassy ones have 0.15 to 0.4 of it, and some lie between.", "The hybrid's gaps of these glasses can miss those of real films by about 2 eV either way. Silica's is 9.9 eV against a measured 8.9 (Afanas'ev and Stesmans, 2000)."], "quench_ps": 13.8, "partly_crystallised": false, "density_g_cm3": 3.61, "optical_permittivity_zz": 2.842, "gap_ev": {"r2scan": 4.703, "hse06": 5.787, "dielectric_dependent_pbe0": 7.483, "dielectric_dependent_pbe0_with_vibrations": 7.304}, "cations": {"Si": {"anions_around": 4.0, "median_bond_angstrom": 1.627}, "Y": {"anions_around": 6.3, "median_bond_angstrom": 2.3}}, "largest_force_left_ev_angstrom": 0.042, "structure_from_learned_potential": {"lattice_angstrom": [[11.65, 0.0, 0.0], [0.0, 11.65, 0.0], [0.0, 0.0, 11.65]], "sites_fractional": [["O", 0.625, 0.0887, 0.3974], ["O", 0.3977, 0.3881, 0.0029], ["O", 0.2313, 0.0409, 0.2212], ["O", 0.3815, 0.7901, 0.5183], ["O", 0.5169, 0.7479, 0.6938], ["Si", 0.7629, 0.0134, 0.8153], ["O", 0.0098, 0.5464, 0.1242], ["O", 0.1883, 0.6043, 0.9994], ["O", 0.9067, 0.8841, 0.5872], ["Y", 0.955, 0.3349, 0.1213], ["O", 0.0739, 0.038, 0.6119], ["Si", 0.8967, 0.6156, 0.0797], ["O", 0.426, 0.174, 0.2334], ["O", 0.4239, 0.7867, 0.2896], ["Si", 0.6862, 0.5108, 0.0214], ["O", 0.0199, 0.896, 0.3923], ["Si", 0.1899, 0.1912, 0.9609], ["Y", 0.7742, 0.7143, 0.8505], ["Si", 0.363, 0.8554, 0.3952], ["Y", 0.1885, 0.1774, 0.6918], ["Si", 0.9403, 0.5903, 0.6164], ["O", 0.5969, 0.4703, 0.5282], ["O", 0.4601, 0.5626, 0.8515], ["Si", 0.987, 0.9554, 0.6806], ["O", 0.6878, 0.0391, 0.7047], ["O", 0.3367, 0.3573, 0.3197], ["O", 0.4773, 0.9413, 0.8646], ["O", 0.0691, 0.2604, 0.435], ["O", 0.0815, 0.4781, 0.8333], ["O", 0.9447, 0.1908, 0.2632], ["O", 0.6871, 0.0581, 0.1225], ["Si", 0.7013, 0.1652, 0.0308], ["O", 0.6674, 0.5832, 0.747], ["O", 0.1865, 0.3763, 0.6615], ["O", 0.4371, 0.7604, 0.0396], ["O", 0.0545, 0.6527, 0.5708], ["Y", 0.7318, 0.128, 0.5533], ["Y", 0.2892, 0.8383, 0.1375], ["Y", 0.7394, 0.4345, 0.3916], ["O", 0.4181, 0.9813, 0.1159], ["Y", 0.3976, 0.7437, 0.8488], ["O", 0.9164, 0.3999, 0.3051], ["O", 0.9466, 0.6487, 0.3525], ["O", 0.8306, 0.2643, 0.4501], ["O", 0.6028, 0.8248, 0.5088], ["Y", 0.2248, 0.3643, 0.4811], ["O", 0.0883, 0.2427, 0.0341], ["Si", 0.0588, 0.3904, 0.7259], ["Y", 0.6518, 0.6446, 0.5646], ["O", 0.9119, 0.6577, 0.7383], ["O", 0.7915, 0.2514, 0.0907], ["O", 0.2283, 0.8671, 0.375], ["O", 0.6688, 0.646, 0.9902], ["Y", 0.2748, 0.4792, 0.8834], ["Si", 0.3446, 0.0919, 0.1583], ["O", 0.6367, 0.3142, 0.2976], ["Y", 0.541, 0.6672, 0.1727], ["Y", 0.4488, 0.2546, 0.8943], ["Si", 0.4122, 0.9995, 0.7583], ["O", 0.5299, 0.3871, 0.734], ["O", 0.8255, 0.4956, 0.045], ["O", 0.1663, 0.7008, 0.2037], ["Y", 0.6064, 0.9112, 0.3411], ["Y", 0.4851, 0.353, 0.173], ["O", 0.7431, 0.1177, 0.9075], ["Y", 0.1421, 0.0507, 0.3974], ["O", 0.4286, 0.9779, 0.3982], ["O", 0.897, 0.0126, 0.7709], ["O", 0.4012, 0.3466, 0.5456], ["Y", 0.0806, 0.6729, 0.8391], ["Si", 0.8945, 0.9071, 0.4453], ["O", 0.8223, 0.5871, 0.5423], ["O", 0.6447, 0.4334, 0.9131], ["Si", 0.5753, 0.5007, 0.8098], ["O", 0.6306, 0.8295, 0.1804], ["O", 0.5741, 0.221, 0.0236], ["O", 0.2049, 0.8541, 0.9576], ["Si", 0.8235, 0.6918, 0.3158], ["Si", 0.1778, 0.9362, 0.8514], ["Y", 0.4472, 0.1717, 0.428], ["Si", 0.9487, 0.2799, 0.3725], ["Si", 0.1453, 0.587, 0.1283], ["Si", 0.4911, 0.837, 0.5922], ["O", 0.9245, 0.6909, 0.9681], ["O", 0.9682, 0.4538, 0.6393], ["O", 0.3065, 0.1551, 0.0347], ["O", 0.2459, 0.2764, 0.8652], ["Si", 0.528, 0.3657, 0.5912], ["O", 0.1566, 0.073, 0.8804], ["O", 0.2543, 0.6507, 0.7919], ["Y", 0.7497, 0.1631, 0.2742], ["O", 0.4671, 0.9669, 0.6347], ["O", 0.264, 0.1587, 0.4991], ["O", 0.7297, 0.8941, 0.8825], ["O", 0.2853, 0.9313, 0.7599], ["Si", 0.2992, 0.4879, 0.2858], ["O", 0.3853, 0.1337, 0.7585], ["O", 0.8026, 0.8201, 0.3767], ["O", 0.0274, 0.2589, 0.7486], ["O", 0.7035, 0.6228, 0.3475], ["Y", 0.5765, 0.9187, 0.0306], ["O", 0.8287, 0.6896, 0.1741], ["O", 0.2328, 0.5433, 0.3955], ["Y", 0.1113, 0.7077, 0.4023], ["O", 0.6166, 0.4888, 0.136], ["O", 0.2021, 0.4731, 0.1838], ["O", 0.4142, 0.5409, 0.2324], ["O", 0.8359, 0.0299, 0.4257], ["O", 0.0689, 0.8796, 0.7759], ["O", 0.5899, 0.246, 0.562]]}, "structure_after_r2scan": {"lattice_angstrom": [[11.703, -0.254, 0.128], [-0.254, 11.735, -0.486], [0.128, -0.486, 11.615]], "sites_fractional": [["O", 0.6375, 0.0949, 0.3953], ["O", 0.3993, 0.4009, 0.0097], ["O", 0.2292, 0.0344, 0.2287], ["O", 0.3924, 0.7706, 0.4889], ["O", 0.5051, 0.7337, 0.6737], ["Si", 0.7571, 0.0099, 0.8066], ["O", 0.0035, 0.5448, 0.1146], ["O", 0.1905, 0.6286, 0.0105], ["O", 0.9085, 0.8735, 0.5983], ["Y", 0.9539, 0.3351, 0.1171], ["O", 0.074, 0.0369, 0.6223], ["Si", 0.8934, 0.6139, 0.078], ["O", 0.4255, 0.1723, 0.2492], ["O", 0.3801, 0.7764, 0.2599], ["Si", 0.678, 0.5153, 0.017], ["O", 0.0205, 0.8912, 0.402], ["Si", 0.1987, 0.198, 0.9706], ["Y", 0.7812, 0.7201, 0.8622], ["Si", 0.3648, 0.8489, 0.3829], ["Y", 0.1948, 0.1802, 0.6969], ["Si", 0.9487, 0.5847, 0.626], ["O", 0.6121, 0.4659, 0.5311], ["O", 0.4571, 0.5734, 0.8596], ["Si", 0.9866, 0.956, 0.691], ["O", 0.7004, 0.0253, 0.686], ["O", 0.3084, 0.3583, 0.2954], ["O", 0.4802, 0.94, 0.8581], ["O", 0.0743, 0.2409, 0.4195], ["O", 0.0873, 0.4794, 0.8419], ["O", 0.9309, 0.1835, 0.2446], ["O", 0.6723, 0.0687, 0.1064], ["Si", 0.6893, 0.1729, 0.0206], ["O", 0.6636, 0.597, 0.7502], ["O", 0.1986, 0.3746, 0.6625], ["O", 0.429, 0.7658, 0.0246], ["O", 0.0574, 0.6577, 0.5817], ["Y", 0.7393, 0.139, 0.5558], ["Y", 0.2733, 0.8381, 0.1225], ["Y", 0.7655, 0.4351, 0.4047], ["O", 0.4027, 0.9862, 0.1024], ["Y", 0.3962, 0.7462, 0.8345], ["O", 0.9391, 0.3916, 0.3087], ["O", 0.9525, 0.6363, 0.3589], ["O", 0.839, 0.2597, 0.4437], ["O", 0.6106, 0.8153, 0.5056], ["Y", 0.2321, 0.3553, 0.4735], ["O", 0.0913, 0.2517, 0.0353], ["Si", 0.0696, 0.3921, 0.726], ["Y", 0.6626, 0.6457, 0.5649], ["O", 0.9177, 0.6502, 0.753], ["O", 0.7873, 0.2571, 0.0798], ["O", 0.2339, 0.8798, 0.4067], ["O", 0.6669, 0.6492, 0.9923], ["Y", 0.2754, 0.4867, 0.8973], ["Si", 0.3387, 0.0949, 0.165], ["O", 0.6457, 0.3276, 0.2962], ["Y", 0.5142, 0.671, 0.154], ["Y", 0.4619, 0.2771, 0.8885], ["Si", 0.4156, 0.9963, 0.7579], ["O", 0.5132, 0.4028, 0.7233], ["O", 0.8159, 0.4985, 0.0311], ["O", 0.144, 0.7164, 0.2155], ["Y", 0.6452, 0.911, 0.3546], ["Y", 0.4813, 0.3581, 0.1833], ["O", 0.7219, 0.1225, 0.8914], ["Y", 0.1434, 0.0432, 0.4071], ["O", 0.455, 0.9576, 0.3891], ["O", 0.8969, 0.0149, 0.7841], ["O", 0.4152, 0.3421, 0.5134], ["Y", 0.0864, 0.6777, 0.8485], ["Si", 0.8972, 0.8982, 0.4607], ["O", 0.8309, 0.5713, 0.5548], ["O", 0.6309, 0.4387, 0.9007], ["Si", 0.5684, 0.514, 0.8064], ["O", 0.6127, 0.8334, 0.186], ["O", 0.5676, 0.2343, 0.0247], ["O", 0.192, 0.8539, 0.9479], ["Si", 0.8326, 0.6769, 0.3245], ["Si", 0.1764, 0.9398, 0.8503], ["Y", 0.4551, 0.1497, 0.4359], ["Si", 0.9564, 0.2673, 0.3609], ["Si", 0.1345, 0.6006, 0.1333], ["Si", 0.4903, 0.8225, 0.5777], ["O", 0.9268, 0.6975, 0.98], ["O", 0.9857, 0.4524, 0.6397], ["O", 0.301, 0.1693, 0.0567], ["O", 0.2556, 0.2776, 0.8731], ["Si", 0.5314, 0.3663, 0.582], ["O", 0.163, 0.076, 0.8876], ["O", 0.2538, 0.6415, 0.7926], ["Y", 0.738, 0.1769, 0.2619], ["O", 0.4629, 0.9515, 0.6296], ["O", 0.2684, 0.1562, 0.5075], ["O", 0.7223, 0.8952, 0.8741], ["O", 0.2858, 0.9294, 0.7607], ["Si", 0.2866, 0.4916, 0.2816], ["O", 0.3978, 0.1307, 0.7637], ["O", 0.81, 0.8048, 0.3885], ["O", 0.0333, 0.2617, 0.7435], ["O", 0.7174, 0.6065, 0.3636], ["Y", 0.5633, 0.9198, 0.0327], ["O", 0.8298, 0.682, 0.1846], ["O", 0.2229, 0.5418, 0.3991], ["Y", 0.1163, 0.7094, 0.4159], ["O", 0.6058, 0.4972, 0.1307], ["O", 0.1963, 0.4922, 0.1751], ["O", 0.4111, 0.5405, 0.2435], ["O", 0.8295, 0.011, 0.4446], ["O", 0.0653, 0.8831, 0.7767], ["O", 0.5891, 0.2435, 0.5732]]}, "run_times": ["r²SCAN and HSE06 on the channel in our DFT code, 2 runs (3 to 12 atoms): 24 to 45 s each on 16 vCPUs (AMD EPYC, Intel Xeon).", "melt, quench and vibrations of the glass with PET-MAD, 6 runs (110 atoms): 1,613 to 2,934 s each on 4 vCPUs (AMD EPYC).", "r²SCAN relaxation of the glass in our DFT code, 6 runs (110 atoms): 93 to 789 s each on 16 vCPUs (AMD EPYC, Intel Xeon).", "levels of the glass in our DFT code, once with HSE06 and twice with dielectric-dependent PBE0, 6 runs (110 atoms): 239 to 396 s each on 16 vCPUs (AMD EPYC, Intel Xeon).", "melt and quench of the film with PET-MAD, 16 runs (144 atoms): 1,553 to 2,821 s each on 4 vCPUs (AMD EPYC).", "relaxation of the sheet on the film with PET-MAD and D3, 16 runs (180 atoms): 412 to 850 s each on 4 vCPUs (AMD EPYC).", "r²SCAN+rVV10 relaxation of the stack in our DFT code, 16 runs (180 atoms): 55 to 160 s each on 16 vCPUs (AMD EPYC, Intel Xeon)."]}